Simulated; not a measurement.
{"formula": "LiBrF6", "space_group": "C2/m", "property": "refractive index and optical absorption", "method": {"name": "r²SCAN+rVV10 by independent particles, moved to HSE06's gap, without excitons, local fields, phonons or spin–orbit coupling", "program": "dft", "known_error": "In our tests on 54 crystals with direct gaps over 1.2 eV, it missed the refractive index measured below the gap by 3% on average, while Abbe numbers were about a quarter too high, and absorption near the edge was often only half the measured."}, "notes": ["Local fields would lower the index and the absorption most for light polarised perpendicular to its layers. In our tests on four layered semiconductors, that index less the one within the layers was 0.2 to 0.6 too high, so a large birefringence may be half the real one, and a small one many times too small or of the wrong sign.", "The onsets rest on HSE06's gap, which is too narrow in such halides, and leave out excitons, which lower a real edge and so take back part of that error. In our tests on five, that gap lay from 1.5 eV under the measured edge of absorption to 0.3 above it.", "Coordinates of k are in the reciprocal axes of the conventional cell.", "The remaining notes are on the crystal's structure and ground state.", "The gap of a halide in r²SCAN+rVV10 is typically 25 to 35% too narrow, by our tests."], "caution": "Some of these results are doubtful; see the notes after them.", "values": {"refractive_index_at_long_wavelengths": 1.8, "electronic_permittivity": 3.24, "refractive_index_at_589_nm": 1.85, "refractive_index_at_589_nm_by_polarisation": {"at 36° from a": 1.83, "along b": 1.84, "at 50° from c": 1.89}, "birefringence_at_long_wavelengths": 0.056, "birefringence_at_589_nm": 0.059, "abbe_number": 21, "onset_of_direct_absorption_at_1_per_μm_eV": 4.86, "onset_above_band_gap_eV": 0.12, "onset_of_direct_absorption_at_10_per_μm_eV": 4.87, "direct_absorption_at_589_nm_per_μm": 0, "efficiency_of_an_ideal_solar_cell_0.5_μm_thick_by_direct_absorption_percent": 0.0}, "structure": {"cell": {"a": 4.901, "b": 8.411, "c": 4.883, "beta": 104.02}, "sites": [["Li", "2a", 0, 0, 0], ["Br", "2d", 0, 0.5, 0.5], ["F", "4i", 0.2502, 0, 0.735], ["F", "8j", 0.2249, 0.3489, 0.7364]], "relaxed_in": "r²SCAN+rVV10", "starting_structure": "a calculated one from the Alexandria database"}, "ground_state": {"method": "r²SCAN+rVV10", "program": "dft", "energy_above_hull_meV_per_atom": 58, "magnetic_order": "none"}, "notes_on_the_results": {"notes": ["Every transition is moved up by 0.94 eV, which makes the least direct gap 4.86 eV, as in HSE06. The band gap in HSE06 is 4.74 eV, and without phonons nothing is absorbed between the two.", "The transition across r²SCAN+rVV10's least direct gap, at a point near k = (0.5, 0.1, −0.6), is weak: its Kane energy 2|p|²/m is 0.79 eV, as a mean over polarisations. The first transition at that point whose mean Kane energy is 1 eV or more lies 0.67 eV higher. But absorption is strong just above that gap, so the transition across the least direct gap doesn't describe the edge.", "Some polarisation reaches 1 per μm at 4.86 eV, and at 5.35 eV all of them do, a spread of 0.49 eV. The first polarisation lies along b and the last perpendicular to the ab plane, 90° apart.", "Up to 12 eV, the mean ε₂, smoothed by 0.1 eV, has peaks of 7.1 at 5.6 eV, 2.2 at 7.0 eV, 2.1 at 7.6 eV and 7.1 at 9.1 eV.", "Spin–orbit coupling, which is left out, narrows the band gap by 0.06 eV, and may move the onsets by as much.", "The remaining notes are on the crystal's structure and ground state.", "An estimate puts this formula's other structure higher. It rests on a stored DFT result in the DFT code's r²SCAN, shifted by a fit to the scale of the DFT code's r²SCAN+rVV10. Only the shift depends on a structure that a learned potential relaxed."]}, "run_times": {"this_property": ["HSE06 single point with band energies (8 atoms, 63 k-points, bands at 8 k-points): 6 s on 16 vCPUs (Intel Xeon).", "r²SCAN+rVV10 single point with independent-particle optics (8 atoms, 192 k-points, 48-point k-mesh for the optics, 49 bands, k·p interpolation between the k-points): 25 s on 4 vCPUs (Intel Xeon).", "r²SCAN+rVV10 single point with independent-particle optics (8 atoms, 192 k-points, 1 k-point for the optics, 14 empty bands): 14 s on 4 vCPUs (Intel Xeon).", "Together these used 4.2 vCPU-minutes."]}}